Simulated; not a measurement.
{"formula": "Pb4FeSb6S14", "space_group": "P2_1/c", "property": "the elastic constants, and the bulk, shear and Young's moduli", "method": {"name": "small strains, starting from the crystal as relaxed in vdW-DF3-opt2", "program": "VASP 6.6.1", "run_in": "vdW-DF3-opt2", "as_run": ["VASP strained the relaxed crystal, in vdW-DF3-opt2."], "in_general": "The cell is strained slightly along each independent direction, its atoms are relaxed, and the elastic constants are read from the stresses, in the ground state's own method and magnetic order. The moduli are Hill's means for a dense polycrystal at 0 K. They say how a perfect crystal gives at first, and nothing of when it yields or breaks. Our DFT code, VASP or ABINIT gives the forces and stresses, and our own scripts fit the constants to them. Outside our DFT code they also relax the atoms, and they correct VASP's stress for its cutoff."}, "notes": ["VASP strained the relaxed crystal, in vdW-DF3-opt2."], "caution": "Some of these results are doubtful; see the notes after them.", "structure": {"cell": {"a": 3.887, "b": 19.152, "c": 15.624, "beta": 90.54}, "sites": [["Pb", "4e", 0.0103, 0.136, 0.1739], ["Pb", "4e", 0.0146, 0.2404, 0.4239], ["Fe", "2a", 0, 0, 0], ["Sb", "4e", 0.47, 0.6599, 0.868], ["Sb", "4e", 0.4544, 0.5488, 0.1069], ["Sb", "4e", 0.4745, 0.0712, 0.8195], ["S", "4e", 0.0048, 0.6008, 0.5728], ["S", "4e", 0.0043, 0.0049, 0.2773], ["S", "4e", 0.0154, 0.1018, 0.4991], ["S", "4e", 0.0237, 0.2056, 0.7262], ["S", "4e", 0.4832, 0.7275, 0.4471], ["S", "4e", 0.4868, 0.6599, 0.1887], ["S", "4e", 0.4983, 0.5335, 0.4174]], "relaxed_in": "vdW-DF3-opt2", "starting_structure": "a measured one from the Crystallography Open Database"}, "values": {"bulk_modulus_in_GPa": null, "shear_modulus_in_GPa": null, "Young's_modulus_in_GPa": null}, "notes_on_the_results": {"notes": ["Stiffness: a strain of about 1% moves atoms by up to 0.36 Å, too far for the stresses to be taken as linear in it, so there are no reliable elastic constants. The crystal is very soft along that motion, or unstable. Atoms of the site Sb2 move furthest, one of them roughly along a, under the strain ε₅ = +1.5%, ε₆ = −1.5% (x along a and y in the plane of a and b).", "A linear fit to the stresses all the same gives, in GPa, C₁₁ = 84.7, C₁₂ = 24.7, C₁₃ = 34.7, C₂₂ = 56.6, C₂₃ = 25.4, C₃₃ = 67.0, C₄₄ = 23.7, C₅₅ = 15.7, C₆₆ = 13.3, C₁₅ = 8.7, C₂₅ = −1.0, C₃₅ = −0.8, C₄₆ = −0.6 (atoms relaxed under strains of about 1%, x along a and y in the plane of a and b). Hill's mean of those gives a bulk modulus of 41.1 GPa and a shear modulus of 17.9 GPa. These numbers may be far off, and don't count as results."]}, "run_times": {"this_calculation": ["The learned potential PET-OMat, finite-difference Hessian to precondition DFT's relaxation, 8 runs (50 atoms): 15 to 21 s each on 4 vCPUs (Intel Xeon), summing to 2.5 min.", "VASP, vdW-DF3-opt2 relaxation in a fixed cell for the elastic constants, 8 runs (50 atoms, 108 k-points): from 3.5 h (5 steps) to 9.6 h (10 steps) on 32 vCPUs, summing to 55 h.", "Together these used 1769 vCPU-hours."]}}